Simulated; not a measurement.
{"formula": "K3Sb", "space_group": "Fm-3m", "property": "infrared spectrum", "method": {"name": "r²SCAN+rVV10, from the harmonic vibrations at Γ and the Born charges, with the response to a field in r²SCAN", "program": "dft", "known_error": "In our tests of r²SCAN on 200 measured infrared and Raman lines of 41 crystals, half of the frequencies were within 1.6% and nine in ten within 7%, soft ones worst, but no intensity was compared with a measurement."}, "notes": ["By symmetry, the optical modes are T2g, seen in Raman spectra alone; and 2T1u, seen in infrared spectra alone.", "Only a few kinds of bond are examined in naming a mode's motion, so it may also stretch others.", "The lines are at their harmonic, transverse frequencies. Stability away from Γ wasn't calculated. Intensities are areas, averaged over directions and for a mole of the formula as it's written. A relative one has the largest as 100, and is null where symmetry forbids the line. Only the main shares of the kinetic energy are given.", "The values leave out spin–orbit coupling.", "The remaining notes are on the crystal's structure and ground state.", "The gap in r²SCAN+rVV10 is typically 20 to 30% too narrow, by our tests.", "With spin–orbit coupling a gap in r²SCAN+rVV10 is usually too narrow, so it needn't be nearer the real one than the gap without."], "structure": {"cell": {"a": 8.382}, "sites": [["K", "4a", 0, 0, 0], ["K", "8c", 0.25, 0.25, 0.25], ["Sb", "4b", 0.5, 0.5, 0.5]], "relaxed_in": "r²SCAN+rVV10", "starting_structure": "a measured one from the Crystallography Open Database"}, "values": {"infrared_active_lines": 2, "strongest_line_cm-1": 66, "its_intensity_km_per_mol": 298, "total_intensity_km_per_mol": 386, "highest_polar_longitudinal_frequency_cm-1": 132, "lines": [{"frequency_cm-1": 66, "symmetry": "T1u", "relative_intensity": 100, "raman_active": false, "kinetic_energy": "K 69%, Sb 31%", "motion": "stretches K–Sb"}, {"frequency_cm-1": 119, "symmetry": "T1u", "relative_intensity": 29, "raman_active": false, "kinetic_energy": "K 82%, Sb 18%"}, {"frequency_cm-1": 121, "symmetry": "T2g", "relative_intensity": null, "raman_active": true, "kinetic_energy": "K 100%"}]}, "ground_state": {"method": "r²SCAN+rVV10", "program": "dft", "energy_above_hull_meV_per_atom": 0, "magnetic_order": "none"}, "notes_on_the_results": {"notes": ["The Born charges, as means over directions and each element's atoms, are 0.93 for K and −2.78 for Sb. A flat surface's strongest phonon polariton, at which the permittivity is −1, lies at 129 cm⁻¹, and most of its motion is that of lines of higher frequency than the one at 66 cm⁻¹."]}, "run_times": {"this_property": ["r²SCAN+rVV10 finite-difference Γ-point phonons with their ground state, 2 runs (4 atoms): 12 s (6×6×6 k-mesh) and 12 s (9×9×9 k-mesh) on 16 vCPUs (AMD EPYC).", "r²SCAN DFPT permittivity and Born charges with their ground state (4 atoms, 6×6×6 k-mesh, further k-points of its own for the field's response): 18 s on 4 vCPUs (AMD EPYC).", "Together these used 7.6 vCPU-minutes."]}}